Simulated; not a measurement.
{"formula": "ScAg", "space_group": "Pm-3m", "property": "relaxed structure and ground state", "method": {"name": "PBE0", "program": "dft", "in_general": "The crystal is relaxed with density functional theory in a plane-wave PAW code, using PBE0, a hybrid functional with a quarter of exact exchange, with spin. DFT starts from a learned potential's guess (PET-MAD or PET-OMat) where that lies near the starting structure, and from the starting structure too where the guess goes far. A few collinear magnetic orders are tried wherever a moment survives, and the relaxation keeps the starting symmetry unless such an order lowers it. All this is at 0 K, for perfectly ordered crystals, without zero-point energy, spin–orbit coupling, a Hubbard U or long-range dispersion forces. Here r²SCAN relaxes each crystal first and searches its magnetic orders. PBE0 then relaxes it again on a coarser k-mesh, and its energy is corrected to the usual mesh by the change that r²SCAN shows between the two. In HSE06, where we tested it, that leaves an error of about 2 meV per atom in an insulator, and up to 20 in a metal. Where both functionals give a crystal no moments and a gap of over 0.15 eV, and r²SCAN shows that the coarser mesh displaces its structure, that is corrected in the same way."}, "notes": ["PBE0 began from r²SCAN's result, and ran on a coarser k-mesh. Its energy is corrected to the usual mesh by the change that r²SCAN shows between the two, which in a metal leaves it uncertain by 5 to 20 meV per atom."], "structure": {"cell": {"a": 3.431}, "sites": [["Sc", "1a", 0, 0, 0], ["Ag", "1b", 0.5, 0.5, 0.5]], "relaxed_in": "PBE0", "starting_structure": "a measured one from the Crystallography Open Database", "before_relaxation": {"space_group": "Pm-3m", "cell": {"a": 3.412}, "sites": [["Sc", "1a", 0, 0, 0], ["Ag", "1b", 0.5, 0.5, 0.5]]}}, "values": {"volume_Å3_per_atom": 20.2, "density_g_per_cm3": 6.28, "formation_energy_eV_per_atom": -0.249, "band_gap_eV": 0.0, "magnetic_order": "none"}, "measured": ["Measured at an unlisted temperature: a = 3.412 Å (Transactions of the Metallurgical Society of AIME 224, 1082, 1962; COD 1509537). The relaxed volume is 1.7% larger."], "notes_on_the_results": {"notes": ["Relaxed ScAg: space group Pm-3m, 2 atoms in the primitive cell, 20.20 Å³ per atom, 6.28 g/cm³", "Neighbours: Sc has 8 Ag at 2.97 Å and 6 Sc at 3.43 Å. Ag has 8 Sc at 2.97 Å and 6 Ag at 3.43 Å.", "Formation energy: −0.249 eV per atom, from hcp Sc (space group P6_3/mmc, ferromagnetic in the lowest state that our search found in PBE0, unlike the real metal) and fcc Ag (space group Fm-3m).", "Magnetism: no moments. No lower state with moments came from a search in r²SCAN.", "r²SCAN had relaxed the crystal to 19.92 Å³ per atom.", "Band gap (PBE0): none, so it is a metal."]}, "run_times": {"this_calculation": ["r²SCAN single point, 12 runs: from 3 s (2 atoms, 1,372 k-points, spin-polarised, light settings) to 7 s (4 atoms, 864 k-points, spin-polarised, light settings) on 4 vCPUs, summing to 58 s.", "r²SCAN relaxation, 2 runs (2 atoms): 6 s (5,324 k-points, 3 steps) and 8 s (2,916 k-points, 5 steps) on 4 vCPUs.", "PBE0 relaxation (2 atoms, 1,024 k-points, 4 steps): 53 s on 16 vCPUs (AMD EPYC).", "Together these used 19 vCPU-minutes."]}}